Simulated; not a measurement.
{"formula": "Cs3HgSn4", "space_group": "Pmmn", "property": "electric field gradients and quadrupole couplings", "method": {"name": "r²SCAN", "program": "dft", "known_error": "These runs use's own PAW data, which differ from the ground state's."}, "notes": ["The gradients are for atoms at rest. Vzz is the tensor's principal value of largest size. A coupling is the size of eQVzz/h, for the isotope's tabulated quadrupole moment Q (Stone, IAEA, INDC(NDS)-0833, 2021). A site's number counts its element's sites in the structure's order.", "Spin–orbit coupling is left out, which can move the gradients at and beside Hg and Sn. In our tests it moved some heavy elements' by next to nothing, and Bi's in Bi₂Se₃ by over half.", "We haven't compared a gradient at Hg with measurement, so the known error doesn't cover it."], "values": {"sites": {"Cs1": {"Vzz_1e21_V_per_m2": 10.3, "asymmetry": 0.45, "isotope": "133Cs", "quadrupole_coupling_size_MHz": 0.85, "highest_NQR_line_MHz": 0.178}, "Cs2": {"Vzz_1e21_V_per_m2": -6.12, "asymmetry": 0.26, "isotope": "133Cs", "quadrupole_coupling_size_MHz": 0.508, "highest_NQR_line_MHz": 0.108}, "Hg": {"Vzz_1e21_V_per_m2": -32.3, "asymmetry": 0.72, "Vzz_axis": "along c", "isotope": "201Hg", "quadrupole_coupling_size_MHz": 303, "highest_NQR_line_MHz": 164}, "Sn1": {"Vzz_1e21_V_per_m2": 8.56, "asymmetry": 0.34}, "Sn2": {"Vzz_1e21_V_per_m2": 9.49, "asymmetry": 0.16}}}, "structure": {"origin_choice": 2, "cell": {"a": 7.599, "b": 14.128, "c": 6.621}, "sites": [["Cs", "2a", 0.25, 0.25, 0.0683], ["Cs", "4e", 0.25, 0.0141, 0.667], ["Hg", "2b", 0.25, 0.75, 0.8131], ["Sn", "4e", 0.25, 0.6301, 0.1656], ["Sn", "4f", 0.5438, 0.25, 0.5584]], "relaxed_in": "r²SCAN", "starting_structure": "a guess, made by putting other elements into another crystal's structure, and relaxing or resizing it with learned potentials"}, "ground_state": {"method": "r²SCAN", "program": "dft", "energy_above_hull_meV_per_atom": 22, "magnetic_order": "none"}, "notes_on_the_results": {"notes": ["At Cs1, Cs2, Sn1 and Sn2, a coarser mesh of k-points may change the gradient by up to a quarter, or by 0.04 × 10²¹ V/m² where it is small."]}, "run_times": {"this_property": ["r²SCAN single point with electric field gradients (16 atoms, 252 k-points): 87 s on 4 vCPUs (Intel Xeon).", "r²SCAN single point with electric field gradients on a coarser k-mesh as a check (16 atoms, 144 k-points): 49 s on 4 vCPUs (Intel Xeon).", "Together these used 9.1 vCPU-minutes."]}}